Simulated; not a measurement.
{"formula": "Ba2Pd6GeSb", "space_group": "C2/m", "property": "relaxed structure and formation energy", "method": {"name": "r²SCAN", "program": "dft", "known_error": "On alloys and other crystals with few anions or none in our tests, it missed measured formation enthalpies by 0.05 eV per atom and volumes by 1.5% on average. Its competing phases and elements may have used any of our builds. Put on one zero, their energies agreed within 0.13 meV per atom in nine of ten, but about one magnetic run in fifty ended in another state."}, "notes": ["A learned potential took the relaxation's first steps, and DFT finished it. No distortion of lower symmetry was looked for, except any that an order of spins or orbitals brings, so the crystal may be unstable against one.", "The values with spin–orbit coupling rest on a further run, with no atom moved. All the others leave it out.", "The hull is built from a list of measured and predicted phases of these elements, in the same method. Most of those were relaxed by a learned potential and then loosely by DFT, which in a few left the potential's cell as it was.", "In our tests the cohesive energies of 22 transition metals missed by 0.4 eV per atom on average, and a compound carries its elements' errors in proportion.", "The states at the Fermi level are averaged over about 0.1 eV.", "A label such as Pd1 counts that element's sites, in the structure's order.", "Our list of phases has no other structure of this formula, so none was compared."], "structure": {"cell": {"a": 12.301, "b": 5.793, "c": 8.359, "beta": 129.49}, "sites": [["Ba", "4i", 0.2534, 0, 0.7076], ["Pd", "4i", 0.2458, 0, 0.1239], ["Pd", "8j", 0.0315, 0.2438, 0.7888], ["Ge", "2a", 0, 0, 0], ["Sb", "2d", 0, 0.5, 0.5]], "relaxed_in": "r²SCAN", "before_relaxation": {"source": "a calculated one from the Alexandria database", "space_group": "C2/m", "cell": {"a": 12.434, "b": 5.875, "c": 8.363, "beta": 129.29}, "sites": [["Ba", "4i", 0.2528, 0, 0.7065], ["Pd", "4i", 0.2461, 0, 0.1267], ["Pd", "8j", 0.0326, 0.2438, 0.7891], ["Ge", "2a", 0, 0, 0], ["Sb", "2d", 0, 0.5, 0.5]]}}, "values": {"formation_energy_eV_per_atom": -0.678, "energy_above_hull_meV_per_atom": 33, "cohesive_energy_eV_per_atom": 4.19, "band_gap_eV": 0.0, "states_at_fermi_level_per_eV_per_atom": 0.42, "unenhanced_sommerfeld_coefficient_mJ_per_K2_per_mol_of_atoms": 0.99, "density_g_per_cm3": 8.0, "volume_Å3_per_atom": 22.99, "magnetic_order": "none", "formation_energy_with_spin_orbit_eV_per_atom": -0.673, "band_gap_with_spin_orbit_eV": 0.0, "states_at_fermi_level_with_spin_orbit_per_eV_per_atom": 0.42, "dimensions_of_bonding": 3, "is_polar": false, "nearest_neighbours_Å": {"Pd–Ge": 2.48, "Pd–Sb": 2.64, "Ba–Pd": 3.22}, "neighbours": {"Ba": "11 Pd at 3.22 to 3.61 Å, 2 Ge at 3.76 Å and 2 Sb at 3.77 Å [1 more Sb at 4.35 Å]", "Pd1": "1 Ge at 2.50 Å, 1 Sb at 2.68 Å, 4 Pd (2 at 2.72 and 2 at 2.77 Å) and 3 Ba (2 at 3.22 and 1 at 3.54 Å)", "Pd2": "1 Ge at 2.48 Å, 1 Sb at 2.64 Å, 4 Pd at 2.72 to 2.97 Å and 4 Ba at 3.38 to 3.61 Å", "Ge": "6 Pd (4 at 2.48 and 2 at 2.50 Å)", "Sb": "6 Pd (4 at 2.64 and 2 at 2.68 Å) and 4 Ba at 3.77 Å [2 more Ba at 4.35 Å]"}, "lowest_mixture_of_other_formulas": [{"formula": "BaPd3Ge", "space_group": "I4_1md", "share_of_atoms": 0.5, "formation_energy_eV_per_atom": -0.681, "structure_is_by_analogy": true}, {"formula": "BaPd3Sb", "space_group": "I4_1md", "share_of_atoms": 0.5, "formation_energy_eV_per_atom": -0.74, "structure_is_by_analogy": true}], "energy_above_that_mixture_meV_per_atom": 33}, "notes_on_the_results": {"notes": ["The formation energy is relative to bcc Ba, fcc Pd (ferromagnetic in r²SCAN, unlike the real metal; the moments lower that metal by about 10 meV per Pd atom), diamond Ge and rhombohedral Sb.", "No lower state came from starting with parallel spins."]}, "run_times": {"relaxation_and_ground_state": ["The learned potential PET-MAD, first guess at the structure, which DFT may not use (10 atoms): 12 s on 4 vCPUs (AMD EPYC).", "r²SCAN single point, 2 runs (10 atoms): 14 s (45 k-points, spin-polarised) and 14 s (144 k-points, light settings) on 4 vCPUs (AMD EPYC).", "r²SCAN single point, 3 runs (10 atoms): from 8 s (144 k-points, spin-polarised, light settings) to 12 s (384 k-points) on 16 vCPUs (AMD EPYC), summing to 29 s.", "r²SCAN relaxation (10 atoms, 180 k-points, 5 steps): 13 s on 16 vCPUs (AMD EPYC).", "r²SCAN single point with band energies (10 atoms, 200 k-points, bands at 300 k-points): 26 s on 16 vCPUs (AMD EPYC).", "r²SCAN single point with density of states (10 atoms, 75 k-points, 600-point k-mesh for the density of states): 17 s on 16 vCPUs (AMD EPYC).", "r²SCAN+SOC single point with density of states (10 atoms, 75 k-points, 600-point k-mesh for the density of states): 49 s on 16 vCPUs (AMD EPYC).", "Together these used 38 vCPU-minutes."]}}